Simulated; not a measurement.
{"series": "Core levels after adsorption of chlorinating gases on Ru(0001), with a quarter layer of O in hcp hollows (2×2)", "what_changes": "the gas", "about": "These values are gathered from the members' own records, and the series may have further members that aren't given here. A pair of members is compared in the methods that have both. The methods disagree on it if two put it in opposite orders, each by more than any stated margin, and it's otherwise too close to tell if one is within that margin. Signs are counted likewise. A percentage is null where the mean size is within the margin. Agreement between methods doesn't show that they're right.", "quantities": [{"quantity": "Cl 2p3/2 binding energy from the Fermi level, in eV", "methods_and_checks": ["Plane-wave PAW DFT in VASP 6.6.1, as the difference of total energies with and without a core hole, corrected on a surface for the hole's periodic images. Each functional takes the same structure, which r²SCAN+rVV10 in our DFT code relaxed, mostly from a learned potential's proposal. Each element's binding energies are tied to one measured line, so the functionals' agreement on their size shows little, and it's their changes between members that test them. The runs have a frozen core, and on our test molecules r²SCAN's 2p shifts of Al, Si, P and S were on average 6 to 7% larger than all-electron PySCF's, by up to 0.6 eV, and some metals' were off by as large a share or more. A small shift whose initial- and final-state parts nearly cancel can be off by a larger one. A member with unlike atoms of an element gives the sort that its note names. Unless the quantity names an element, that atom can be of another element from one member to the next, as the one that binds comes first. Outside metals each face has its own zero, its vacuum level, so a change of binding energy between faces includes that of their potentials, and spectra wouldn't show it as it stands. Members can differ in their site and coverage, and their own records have the known errors."], "members": [{"member": "HCl", "note": "2p3/2 of Cl in HCl, bonded to H, and to Ru of the surface", "r²SCAN": 200.36, "RPBE": 200.35, "PBEsol": 200.26}, {"member": "BCl3", "note": "2p3/2 of Cl in BCl3, bonded to B, and to 2 Ru of the surface; its sort is unchecked against measurements", "r²SCAN": 199.04, "RPBE": 199.1, "PBEsol": 199.14}, {"member": "SOCl2", "note": "2p3/2 of Cl in SOCl2, bonded to S", "r²SCAN": 198.25, "RPBE": 198.27, "PBEsol": 198.29}], "agreement": {"margin": 0.1, "all methods": {"on_each_member's_sign": {"agree": 3, "disagree": 0}, "on_each_pair's_order": {"agree": 3, "disagree": 0}}, "RPBE against r²SCAN": {"on_each_member's_sign": {"agree": 3, "disagree": 0}, "on_each_pair's_order": {"agree": 3, "disagree": 0}, "mean_difference": 0.0233, "mean_absolute_difference_as_percent_of_the_mean_size": 0.0, "mean_absolute_difference_in_changes_between_members_as_percent_of_their_mean_size": 3.3}, "PBEsol against r²SCAN": {"on_each_member's_sign": {"agree": 3, "disagree": 0}, "on_each_pair's_order": {"agree": 3, "disagree": 0}, "mean_difference": 0.0133, "mean_absolute_difference_as_percent_of_the_mean_size": 0.0, "mean_absolute_difference_in_changes_between_members_as_percent_of_their_mean_size": 9.5}}}, {"quantity": "shift of the named atom's line from the free molecule's, in eV", "methods_and_checks": ["Plane-wave PAW DFT in VASP 6.6.1, as the difference of total energies with and without a core hole, corrected on a surface for the hole's periodic images. Each functional takes the same structure, which r²SCAN+rVV10 in our DFT code relaxed, mostly from a learned potential's proposal. Each element's binding energies are tied to one measured line, so the functionals' agreement on their size shows little, and it's their changes between members that test them. The runs have a frozen core, and on our test molecules r²SCAN's 2p shifts of Al, Si, P and S were on average 6 to 7% larger than all-electron PySCF's, by up to 0.6 eV, and some metals' were off by as large a share or more. A small shift whose initial- and final-state parts nearly cancel can be off by a larger one. A member with unlike atoms of an element gives the sort that its note names. Unless the quantity names an element, that atom can be of another element from one member to the next, as the one that binds comes first. Outside metals each face has its own zero, its vacuum level, so a change of binding energy between faces includes that of their potentials, and spectra wouldn't show it as it stands. Members can differ in their site and coverage, and their own records have the known errors."], "members": [{"member": "HCl", "note": "2p3/2 of Cl in HCl, bonded to H, and to Ru of the surface; counted from free HCl's Cl bonded to H", "r²SCAN": -1.82, "RPBE": -2.01, "PBEsol": -1.83}, {"member": "BCl3", "note": "1s of B in BCl3, bonded to 3 Cl, and to Ru of the surface; counted from free BCl3's B bonded to 3 Cl; its sort is unchecked against measurements", "r²SCAN": -3.86, "RPBE": -3.74, "PBEsol": -3.5}, {"member": "SOCl2", "note": "1s of O in SOCl2, bonded to S, and to Ru of the surface; counted from free SOCl2's O bonded to S", "r²SCAN": -2.12, "RPBE": -2.28, "PBEsol": -2.06}], "agreement": {"margin": 0.1, "all methods": {"on_each_member's_sign": {"agree": 3, "disagree": 0}, "on_each_pair's_order": {"agree": 3, "disagree": 0}}, "RPBE against r²SCAN": {"on_each_member's_sign": {"agree": 3, "disagree": 0}, "on_each_pair's_order": {"agree": 3, "disagree": 0}, "mean_difference": -0.0767, "mean_absolute_difference_as_percent_of_the_mean_size": 6.0, "mean_absolute_difference_in_changes_between_members_as_percent_of_their_mean_size": 15.2}, "PBEsol against r²SCAN": {"on_each_member's_sign": {"agree": 3, "disagree": 0}, "on_each_pair's_order": {"agree": 3, "disagree": 0}, "mean_difference": 0.137, "mean_absolute_difference_as_percent_of_the_mean_size": 5.5, "mean_absolute_difference_in_changes_between_members_as_percent_of_their_mean_size": 18.1}}}, {"quantity": "shift from the substrate's own line, of a surface atom that the species has changed, in eV", "methods_and_checks": ["Plane-wave PAW DFT in VASP 6.6.1, as the difference of total energies with and without a core hole, corrected on a surface for the hole's periodic images. Each functional takes the same structure, which r²SCAN+rVV10 in our DFT code relaxed, mostly from a learned potential's proposal. Each element's binding energies are tied to one measured line, so the functionals' agreement on their size shows little, and it's their changes between members that test them. The runs have a frozen core, and on our test molecules r²SCAN's 2p shifts of Al, Si, P and S were on average 6 to 7% larger than all-electron PySCF's, by up to 0.6 eV, and some metals' were off by as large a share or more. A small shift whose initial- and final-state parts nearly cancel can be off by a larger one. A member with unlike atoms of an element gives the sort that its note names. Unless the quantity names an element, that atom can be of another element from one member to the next, as the one that binds comes first. Outside metals each face has its own zero, its vacuum level, so a change of binding energy between faces includes that of their potentials, and spectra wouldn't show it as it stands. Members can differ in their site and coverage, and their own records have the known errors."], "members": [{"member": "HCl", "note": "3d5/2 of surface Ru bonded to 9 Ru, and to Cl of the species", "r²SCAN": -0.39, "RPBE": -0.36, "PBEsol": -0.33}, {"member": "BCl3", "note": "3d5/2 of surface Ru bonded to O and 9 Ru, and to B of the species; its sort is unchecked against measurements", "r²SCAN": -0.07, "RPBE": -0.07, "PBEsol": -0.08}, {"member": "SOCl2", "note": "3d5/2 of surface Ru bonded to 9 Ru, and to O of the species", "r²SCAN": -0.32, "RPBE": -0.3, "PBEsol": -0.26}], "agreement": {"margin": 0.1, "all methods": {"on_each_member's_sign": {"agree": 2, "disagree": 0, "too_close_to_tell": 1}, "on_each_pair's_order": {"agree": 2, "disagree": 0, "too_close_to_tell": 1}}, "RPBE against r²SCAN": {"on_each_member's_sign": {"agree": 2, "disagree": 0, "too_close_to_tell": 1}, "on_each_pair's_order": {"agree": 2, "disagree": 0, "too_close_to_tell": 1}, "mean_difference": 0.0167, "mean_absolute_difference_as_percent_of_the_mean_size": 6.4, "mean_absolute_difference_in_changes_between_members_as_percent_of_their_mean_size": 9.4}, "PBEsol against r²SCAN": {"on_each_member's_sign": {"agree": 2, "disagree": 0, "too_close_to_tell": 1}, "on_each_pair's_order": {"agree": 2, "disagree": 0, "too_close_to_tell": 1}, "mean_difference": 0.0367, "mean_absolute_difference_as_percent_of_the_mean_size": 16.7, "mean_absolute_difference_in_changes_between_members_as_percent_of_their_mean_size": 21.9}}}]}